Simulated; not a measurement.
{"formula": "BaCu2F8", "space_group": "C2", "property": "elastic stiffness", "method": {"name": "r²SCAN, from the stresses under strains of about 1% with the atoms relaxed, at 0 K", "program": "dft", "known_error": "In our tests of r²SCAN on semiconductors and insulators without moments, the bulk modulus was typically 6% from the measured one (167 crystals), and the shear modulus 4%, mostly too high (57)."}, "notes": ["The constants are the independent ones, in Voigt's notation, with x along a and y in the plane of a and b.", "The first three moduli are a polycrystal's, as Hill's means of Reuss's and Voigt's bounds, and they give the sound speeds and the Debye temperature. The hydrostatic bulk modulus is a single crystal's, in the limit of zero pressure. The minimum conductivity is Cahill's estimate of what vibrations alone would carry in the same solid fully disordered, at high temperature, and isn't the crystal's.", "An elastically stable crystal can still have unstable vibrations.", "The remaining notes are on the crystal's structure and ground state.", "In our tests on oxides and fluorides of Cu or Ag that is beyond divalent, the gap in r²SCAN was typically 45 to 65% narrower than HSE06's, which may itself be too wide."], "values": {"bulk_modulus_GPa": 30.9, "shear_modulus_GPa": 16.4, "young_modulus_GPa": 41.9, "poisson_ratio": 0.27, "elastically_stable": true, "elastic_constants_GPa": {"C11": 66.6, "C12": 15.1, "C13": 28.3, "C22": 42.3, "C23": 25.2, "C33": 48.2, "C44": 25.5, "C55": 25.4, "C66": 10.7, "C15": 10.1, "C25": 5.1, "C35": 9.9, "C46": -2.0}, "density_g_per_cm3": 4.2, "hydrostatic_bulk_modulus_GPa": 29.1, "bulk_modulus_bounds_GPa": [29.1, 32.7], "shear_modulus_bounds_GPa": [14.7, 18.2], "universal_anisotropy_index": 1.3, "bulk_over_shear_modulus": 1.88, "young_moduli_along_x_y_z_GPa": [49.2, 29.1, 26.3], "linear_compressibilities_along_x_y_z_per_TPa": [9.05, 16.3, 9.07], "longitudinal_sound_speed_km_per_s": 3.55, "transverse_sound_speed_km_per_s": 1.98, "mean_sound_speed_km_per_s": 2.2, "debye_temperature_K": 266, "minimum_lattice_thermal_conductivity_W_per_m_K": 0.69}, "structure": {"cell": {"a": 12.422, "b": 5.166, "c": 5.544, "beta": 112.14}, "sites": [["Ba", "2a", 0, 0, 0], ["Cu", "4c", 0.2479, 0.0694, 0.7447], ["F", "4c", 0.1072, 0.1801, 0.6924], ["F", "4c", 0.1096, 0.4564, 0.1944], ["F", "4c", 0.1922, 0.9054, 0.4419], ["F", "4c", 0.1947, 0.7482, 0.9613]], "relaxed_in": "r²SCAN", "starting_structure": "a calculated one from the Alexandria database"}, "ground_state": {"method": "r²SCAN", "program": "dft", "energy_above_hull_meV_per_atom": 64, "magnetic_order": "none"}, "run_times": {"this_property": ["r²SCAN relaxation in a fixed cell for the elastic constants, 9 runs (11 atoms, 120 k-points): from 10 s to 25 s (both of those: 4 steps) on 16 vCPUs (AMD EPYC), summing to 2.4 min."]}}